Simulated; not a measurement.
{"formula": "Co3GaAl2", "space_group": "P4/mmm", "property": "barrier to an atom's migration", "of": {"atom": "Co", "mechanism": "interstitial", "path": "the easiest"}, "method": {"name": "r²SCAN in a supercell, on paths from nudged elastic bands in the learned potential PET-OMat", "program": "The DFT code, with UPET 0.3.1 and ASE 3.30 for the paths", "known_error": ""}, "notes": ["The barrier is the least energy, above the lowest form of one isolated interstitial, at which the hops that were found join into an endless path. The energy to make the interstitial, its binding to other defects, and zero-point motion are left out.", "The supercell has 96 atoms and repeats every 8.1 Å, with the crystal's lattice held. The interstitial is neutral, since the crystal is a metal.", "The potential's own figures and the hops' lengths come from structures that the learned potential PET-OMat relaxed and DFT didn't. The potential was trained on PBE.", "DFT starts each form from the potential's structure, and can relax it into another, so two forms with one energy in DFT may have become the same.", "An element's sites are numbered in the order in which the structure lists them.", "The search follows a limited number of forms and hops, and can miss a lower path.", "Fixed settings of the search for hops, unless a run says otherwise: BFGS relaxes the defect's forms to 0.015 eV/Å or for 150 steps, whichever comes first. Each hop is first relaxed halfway along, in up to 5 of the roomiest ways past the atoms in between. Only hops that may bear on a barrier, and a few more, get a band, by one of those ways. Another way gets one only if its middle lies below that band's top, so a lower way can be missed. A band starts with 5 to 9 images between its ends, and has springs of 1 eV/Å² and the improved tangent. FIRE moves it to 0.3 eV/Å or for 25 steps, and then, with its top image climbing and looser limits for the others, to 0.04 eV/Å or for 80 steps. A band that passes a resting place is split there. A top image that hasn't settled is then moved on its own, by BFGS. A hop is given up if its ends relax to other places, if over 0.12 eV/Å is left on its top image, or if an atom jumps over 2.2 Å between images. In a larger cell BFGS relaxes each form and saddle to 0.01 eV/Å or for 110 steps, with a saddle kept from moving along its unstable mode, or along its band if none is found. It counts as lost there if its fastest atom's distance to one of its 4 nearest neighbours changes by over 0.3 Å. Any band still running 120 minutes into the search is stopped, and so is any relaxation at 180 minutes.", "Fixed settings of the denser bands in PET-OMat: up to 12 hops that still have no saddle, and may decide the easiest path or the barrier that was asked for, get such bands from two starts, and keep the lower. Those have 7 to 35 images between their ends, whatever number the run has set, and springs of 5 eV/Å². FIRE moves them whole for up to 250 steps, and only then do their top images climb, by BFGS. They are given up 220 minutes into the search, and in this potential the search's other two limits on time are 180 minutes longer than usual.", "Fixed settings of DFT's correction of a hop: it takes up to 10 quasi-Newton steps, which start from the potential's force constants and move no atom over 0.2 Å. They end once the next is predicted to change the energy by under 0.02 eV, or 0.06 after the last that is allowed, and that change is added. A saddle whose first forces reach 0.15 eV/Å (rms) is also tested by a step off it, if any step is left.", "The remaining notes are on the crystal's structure and ground state.", "r²SCAN can give a metal moments that are too large, or that the real one lacks, and can choose the wrong order."], "caution": "Some of these results are doubtful; see the notes after them.", "values": {"barrier_eV": 0.4, "path_crosses_the_crystal": "in the ab plane", "hops_calculated_in_DFT": [{"between": "form A and form D", "atoms_move_by_Å": [0.99, 0.82], "saddle_above_the_lowest_form_eV": 0.39}, {"between": "form D and form C", "atoms_move_by_Å": [0.98, 0.97], "saddle_above_the_lowest_form_eV": 0.4}, {"between": "form A and form C", "atoms_move_by_Å": [1.73, 0.98, 0.98], "saddle_above_the_lowest_form_eV": 0.4}, {"between": "form A and form A", "atoms_move_by_Å": [1.41, 0.98, 0.98], "saddle_above_the_lowest_form_eV": 0.41}, {"between": "form A and form A", "only_turns_in_place": true, "atoms_move_by_Å": [1.02, 1.02], "saddle_above_the_lowest_form_eV": 0.49}, {"between": "form A and form A", "atoms_move_by_Å": [1.48, 0.99, 0.99], "saddle_above_the_lowest_form_eV": 0.52}, {"between": "form A and form B", "atoms_move_by_Å": [1.44, 0.99, 0.98], "saddle_above_the_lowest_form_eV": 0.53}, {"between": "form B and form B", "atoms_move_by_Å": [1.45, 0.98, 0.98], "saddle_above_the_lowest_form_eV": 0.6}], "energy_above_the_lowest_form_eV": {"form A": 0.0, "form B": 0.05, "form D": 0.39, "form C": 0.4}, "by_the_learned_potential_alone": {"barrier_without_size_correction_eV": 0.37, "energies_along_the_limiting_hop_without_size_correction_eV": [0.0, 0.23, 0.27, 0.37, 0.3, 0.16, 0.12], "limiting_hop_bows_by_Å": 0.3}}, "structure": {"cell": {"a": 2.858, "c": 8.432}, "sites": [["Co", "1a", 0, 0, 0], ["Co", "2g", 0, 0, 0.3333], ["Ga", "1d", 0.5, 0.5, 0.5], ["Al", "2h", 0.5, 0.5, 0.1656]], "relaxed_in": "r²SCAN", "starting_structure": "a calculated one from the Alexandria database"}, "ground_state": {"method": "r²SCAN", "program": "dft", "energy_above_hull_meV_per_atom": 0, "magnetic_order": "antiferromagnetic"}, "notes_on_the_results": {"notes": ["As the potential relaxes it in this supercell, without DFT, the interstitial can rest in several forms. Form A is a pair of Co atoms 1.97 Å apart, in place of one on a site of Co2. Form B, which is 0.06 eV higher, is a pair of Co atoms 1.97 Å apart, in place of one on a site of Co1. Form C, which is 0.12 eV higher, is a pair of Co atoms 1.97 Å apart, in place of one on a site of Co2. Form D, which is 0.26 eV higher, is at (0.07, 0.50, 0.39), with 2 Co at 2.02 Å, 2 Ga at 2.09 to 2.18 Å and 2 Al at 2.34 to 2.52 Å.", "The limiting hop runs uphill nearly all the way, so the barrier is the interstitial's own energy at its upper end, from which it has next to no barrier against falling back. For 1 of the other forms, DFT's energy is that of a structure which the potential relaxed and DFT didn't, since DFT's forces on it were already small. As the potential relaxes it, form D has equivalent places 0.4 Å apart, which the search counts as one. No saddle was sought for the step between them, so if the path needs that step, the barrier may be higher.", "The barrier isn't corrected for the strain between the defect and its periodic copies, which is often worth 0.1 eV. The potential's correction, from a cell of 192 atoms (11.4 Å), wasn't applied, since the potential misses r²SCAN's energy for a form or saddle here by over 0.2 eV. With the larger cell's energies, the potential's own barrier would go from 0.37 to 0.26 eV. No elastic band was run there, and its forms and saddles were only relaxed again, so one of them may have turned into another.", "Where the potential has the limiting hop's saddle, the Co that moves farthest has 1 Co at 1.98 Å, 2 Al at 2.17 to 2.43 Å and 2 Ga at 2.22 to 2.53 Å (of the other atoms the nearest is Co, at 2.39 Å). On the site that it leaves, its nearest Co in the perfect crystal are 6 at 2.81 to 2.86 Å.", "The supercell's net moment is 1.3 μB with the interstitial at rest, and 1.1 at the saddle, where the moving Co has 0.6. Each was started from one pattern of spins, and other states of the spins or orbitals, which weren't searched, could shift the barrier. Hops that differ only in the spins of their two sites count as one, so another of them may be lower.", "On the potential's interstitial and saddle, r²SCAN found forces of 0.07 eV/Å (rms). Relaxing them in r²SCAN moved atoms by up to 0.11 Å. That took 1 step for the interstitial and 1 step for the saddle.", "Of 40 candidate hops, the potential has a finished band for 22. The search dropped 13 of the 40 beforehand, for lying over about 5 eV halfway or for sliding to another resting place. With no correction for the cell's size, it has the limiting hop's top at 0.37 eV. The lowest hops that this calculation left to the potential are one from form B to form B, in which the interstitial only turns in place, 2 atoms moving by 0.99 and 0.99 Å, with its top at 0.54 eV; one from form A to form B, in which 3 atoms move together, by 1.76, 0.99 and 0.98 Å, at 0.55 eV. Those with no finished band include one from form A to form A, in which the interstitial only turns in place, 2 atoms moving by 1.34 and 1.34 Å, whose roughly relaxed middle lies at 0.74 eV.", "No barrier is given for all three directions, since what the learned potential takes for a saddle is, in DFT, lower than the place that it leads from, so the true saddle wasn't found.", "For such a defect a potential can be much farther from DFT than for a simple ion in a salt. To the potential this lattice is squeezed, with a mean pressure of 3.7 GPa, which can shift its own values. PET-OMat takes no spins as input, and learned mostly from parallel ones.", "In the supercell the potential has 0.26 eV for the saddle that limits its own easiest path, and on the same structures, with no atom moved, a second potential, MACE-MPA-0, has 0.29 eV.", "The remaining notes are on the crystal's structure and ground state.", "In its magnetic order, a distortion strains the crystal by up to 1.6%, which is averaged out in the structure that is given."]}, "run_times": {"this_property": ["The learned potential PET-OMat, relaxations and nudged elastic bands for an interstitial's hops, then single points of the smaller cell in MACE-MPA-0 (97 atoms, at least 22 paths, minima and saddles relaxed again with 193 atoms): 23 min on 16 vCPUs (AMD EPYC).", "The learned potential PET-OMat, finite-difference Hessian to precondition DFT's steps, 12 runs (97 atoms): 54 to 72 s each on 4 vCPUs, summing to 12 min.", "r²SCAN single point, 26 runs (97 atoms, 75 k-points, spin-polarised): 5.3 to 68 min each on 16 vCPUs, summing to 9.4 h.", "Together these used 157 vCPU-hours."]}}